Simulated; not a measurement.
{"formula": "CoP3", "space_group": "Im-3", "property": "relaxed structure and ground state", "method": {"name": "PBEsol", "program": "VASP 6.6.1", "in_general": "The crystal is relaxed with density functional theory in VASP, a plane-wave PAW code, using PBEsol, a GGA functional, with spin. DFT starts from a learned potential's guess (PET-MAD or PET-OMat) where that lies near the starting structure, and from the starting structure too where the guess goes far. A few collinear magnetic orders are tried wherever a moment survives, and the relaxation keeps the starting symmetry unless such an order lowers it. All this is at 0 K, for perfectly ordered crystals, without zero-point energy, spin–orbit coupling, a Hubbard U or long-range dispersion forces. VASP gives the energies, forces and stresses, and our own optimiser moves the atoms and the cell, with the stress corrected for the finite cutoff."}, "values": {"volume_Å3_per_atom": 13.94, "density_g_per_cm3": 4.52, "formation_energy_eV_per_atom": -0.621, "band_gap_eV": 0.0, "magnetic_order": "none"}, "structure": {"cell": {"a": 7.641}, "sites": [["Co", "8c", 0.25, 0.25, 0.25], ["P", "24g", 0, 0.1471, 0.3473]], "relaxed_in": "PBEsol", "starting_structure": "a measured one from the Crystallography Open Database", "before_relaxation": {"space_group": "Im-3", "cell": {"a": 7.711}, "sites": [["Co", "8c", 0.25, 0.25, 0.25], ["P", "24g", 0, 0.1451, 0.349]]}}, "measured": ["Measured at an unlisted temperature: a = 7.711 Å (Jeitschko et al., Zeitschrift für anorganische und allgemeine Chemie 626, 1112, 2000; COD 1526482). The relaxed volume is 2.7% smaller. In the measured cell, the relaxed fractional coordinates put every atom within 0.02 Å of its measured place."], "notes_on_the_results": {"notes": ["Relaxed CoP₃: space group Im-3, 16 atoms in the primitive cell, 13.94 Å³ per atom, 4.52 g/cm³", "Neighbours: Co has 6 P at 2.20 Å [CoP₆ octahedron, angles 84 to 96°]. P has 2 Co at 2.20 Å and 2 P at 2.25 and 2.33 Å. The shortest Co–Co distance is 3.82 Å.", "Formation energy: −0.621 eV per atom, from ferromagnetic hcp Co (space group P6_3/mmc) and black P (space group Cmce; measured enthalpies start from red P or else from white P, which lies higher).", "Magnetism: no moments. No lower state came from starting with parallel spins.", "Band gap (PBEsol): none, as the valence and conduction bands overlap, by at least 0.14 eV. The density of states at the Fermi level, averaged over about 0.1 eV, is 0.04 per eV per atom."]}, "run_times": {"this_calculation": ["VASP, PBEsol single point, 4 runs (16 atoms): from 26 s (5×5×5 k-mesh, light settings) to 54 s (6×6×6 k-mesh) on 32 vCPUs, summing to 3.0 min.", "The learned potential PET-OMat, finite-difference Hessian to precondition DFT's relaxation (16 atoms): 10 s on 4 vCPUs (Intel Xeon).", "VASP, PBEsol relaxation (16 atoms, 5×5×5 k-mesh, 6 steps): 92 s on 32 vCPUs (Intel Xeon).", "VASP, PBEsol single point with band energies (16 atoms, 6×6×6 k-mesh, bands at 177 k-points): 4.6 min on 32 vCPUs (AMD EPYC).", "Together these used 4.9 vCPU-hours."]}}